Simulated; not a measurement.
{"formula": "BaAgSF", "space_group": "P4/nmm", "property": "point defect", "of": {"defect": "Pm on Ag's site"}, "method": {"name": "DD-RSH-CAM supercell at one k-point, with the atoms held where r²SCAN left them after a search in PBEsol, and corrected for its size, with the 4f electrons of Pm held in the core, as many as Pm³⁺ has", "program": "VASP 6.6.1, with our DFT code for the band gap and the permittivities, and pydefect 0.10.1 for the correction", "known_error": "This sort of defect wasn't checked systematically, but donors' levels deeper than 0.1 eV were 0.4 eV from measured ones on average, and anion vacancies' 0.2 eV; any level at which the 4f shell of Pm gains or loses an electron is missing, and so is any charge that needs one."}, "notes": ["Charges from +2 to 0 were calculated, in a supercell of 48 atoms whose images lie 9.5 Å apart. There, at one mean-value k-point, away from Γ, VASP relaxed nine defect structures with PBEsol, and then, with r²SCAN, the best at each charge that the defect held. A relaxation stops, often at its first step in the second functional, once it is predicted to gain under 4 meV more in the first or 8 meV in the second, and that gain is counted. One that runs out of steps may have up to 50 meV left. The size correction (after Kumagai and Oba) uses a static permittivity of 12.3 to 17.7 by axis.", "VASP then ran DD-RSH-CAM on four of the defect's structures and on the perfect cell, with the atoms held. Those are the states that were stable in r²SCAN or might become so, and the hybrid hasn't tested any other charge. The valence-band top is the perfect cell's highest level, moved by r²SCAN's step from its k-point to the true top, and the gap of 3.4 eV is DD-RSH-CAM's by our DFT code. DD-RSH-CAM's share of exact exchange falls from 100% at short range to 21% at long range, which is the inverse of the crystal's electronic permittivity, and is half way between at 0.4 Å.", "Only the nearest neighbours are listed, so longer bonds may be left out.", "The remaining notes are on the crystal's structure and ground state.", "r²SCAN puts Cu's and Ag's filled d levels too high, so such a compound's gap is typically 0.6 to 1.1 eV too narrow, and can close."], "caution": "Some of these results are doubtful; see the notes after them.", "values": {"host_band_gap_eV": 3.36, "stable_charges": [2, 1, 0], "further_charges_may_be_stable": true, "transition_levels": [{"charges": "+2/+1", "above_valence_band_eV": 2.86, "below_conduction_band_eV": 0.5}, {"charges": "+1/0", "above_valence_band_eV": 2.92, "below_conduction_band_eV": 0.43}]}, "structure": {"origin_choice": 2, "cell": {"a": 4.245, "c": 9.37}, "sites": [["Ag", "2a", 0.75, 0.25, 0], ["Ba", "2c", 0.25, 0.25, 0.3339], ["S", "2c", 0.25, 0.25, 0.8239], ["F", "2b", 0.75, 0.25, 0.5]], "relaxed_in": "r²SCAN", "starting_structure": "a calculated one from the Materials Project"}, "ground_state": {"method": "r²SCAN", "program": "our DFT code", "energy_above_hull_meV_per_atom": 0, "magnetic_order": "none"}, "notes_on_the_results": {"notes": ["As the Fermi level rises through the gap, the defect's charge goes from +2 to +1, then 0. (+2/+1) lies 2.86 eV above the valence-band top and 0.50 eV below the conduction-band bottom. (+1/0) lies 2.92 eV above the valence-band top and 0.43 eV below the conduction-band bottom. No negative state was found to be stable in the gap.", "Counting from the valence-band top, the study from r²SCAN's energies, in HSE06's gap of 2.5 eV, has (+2/+1) at 1.90 eV; (+1/0) unsettled at 2.39 eV. That puts (+2/+1) 0.62 eV below HSE06's conduction-band bottom. That study's energy at a charge of +1 isn't plain r²SCAN's, whose self-interaction tends to spread a carrier. The trapped electron's energy is taken from its orbital, as calculated in the same structure without that carrier. Not all of that study's levels are settled.", "At a charge of +2, it has 4 S at 2.65 Å and 4 Ag at 3.17 to 3.20 Å, where Ag had 4 S at 2.69 Å and 4 Ag at 3.00 Å. At a charge of +1, with one unpaired electron and 54% of the atoms' spin on one Pm and one Ag, it has 4 S at 2.71 Å and 3 Ag at 3.02 to 3.18 Å, where Ag had 4 S at 2.69 Å and 4 Ag at 3.00 Å (of which 1 Ag is now 3.36 Å away). At a charge of 0, it has 4 S at 2.66 to 2.79 Å and 2 Ag at 2.99 to 3.20 Å, where Ag had 4 S at 2.69 Å and 4 Ag at 3.00 Å (of which 2 Ag are now 3.28 to 3.32 Å away), and lies 0.4 Å off the site.", "With self-interaction taken out, the study in r²SCAN traps an electron 0.62 eV from the conduction-band bottom, at a charge of +1. Methods can differ by half an eV or more on such a carrier, even on one structure.", "The 4f electrons of Pm are held in the core, so any band edge, level or trapping that they would bring is left out. No run was made at a negative charge, since the search stops where PBEsol shows no level of the defect's own for more electrons, so such a state isn't ruled out.", "The charge +1 is stable by only 0.03 eV, which is within this method's error, so it may not be stable at all. In our tests on seven alkali halides, DD-RSH-CAM's gap was within 0.45 eV of the measured one in five, and 0.8 and 1.3 eV too wide in the two fluorides. So this gap may be too wide, and levels may lie nearer one edge or both than is given."]}, "run_times": {"this_property": ["Our DFT code, r²SCAN DFPT permittivity and Born charges with their ground state (8 atoms, 100 k-points, further k-points of its own for the field's response): 61 s on 4 vCPUs (AMD EPYC).", "Our DFT code, RPA@r²SCAN dielectric matrix at one q-point with its ground state (8 atoms, 4 k-points, 704 empty bands, 150 eV screening cutoff): 6 s on 16 vCPUs (AMD EPYC).", "Our DFT code, DD-RSH-CAM single point (8 atoms, 64 k-points): 15 s on 16 vCPUs (AMD EPYC).", "Our DFT code, r²SCAN single point (8 atoms, 64 k-points): 4 s on 4 vCPUs (Intel Xeon 6975P-C).", "Our DFT code, HSE06 single point (8 atoms, 64 k-points): 10 s on 16 vCPUs (AMD EPYC).", "Our DFT code, r²SCAN single point with band energies (8 atoms, 147 k-points, bands at 4 k-points): 12 s on 4 vCPUs (Intel Xeon Platinum 8259CL).", "Our DFT code, r²SCAN DFPT Γ-point phonons, permittivity and Born charges with their ground state (8 atoms, 100 k-points, further k-points of its own for the field's response): 27 s on 16 vCPUs (AMD EPYC).", "pydefect, finite-size charge corrections, 15 runs: 2 to 7 s each on 4 vCPUs, summing to 42 s.", "Its runs, timed or not, include those on the perfect crystal, and the semilocal search for the defect's structures."]}}